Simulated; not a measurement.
{"formula": "Sr3Pa2PuP6", "space_group": "C2/m", "property": "magnetic ground state among collinear orders", "method": {"name": "r²SCAN+rVV10", "program": "dft", "known_error": "On compounds of Ce, Yb and the actinides in our tests, it told rightly whether a magnet has a net moment or is an antiferromagnet in 29 of 41, and gave moments to 30 of 43 that have no magnetic order."}, "notes": ["The moments are spins alone, and a site's is that within a sphere whose radius is about 0.4 of its atom's shortest bond.", "A label such as P2 counts that element's sites, in the structure's order.", "The values with spin–orbit coupling rest on a further run, with no atom moved and the spins started along c. All the others leave it out. A small change in an actinide's spin doesn't show that the coupling matters little.", "The polarisation is averaged over about 0.1 eV.", "Few compounds of Pa have been made, so a missing competing phase is likelier than usual.", "A partly filled 5f shell has several states in r²SCAN, and a calculation can end in one that is up to 0.1 eV per atom above the lowest, with another gap and another ranking of the magnetic orders. In our tests, r²SCAN's volumes for metals with moments on plutonium ran from 6% too small to 10% too large.", "The moments on plutonium are the spins alone, without the orbital moment, which opposes the spin and is usually as large or larger. The real moments on plutonium, and their order, may be quite different, and in many such metals they vanish. With five 5f electrons plutonium's real moment is about 1 μB at most, and with six it is zero, so a larger spin here doesn't mean a larger real moment.", "r²SCAN+rVV10 can give a metal moments that are too large, or that the real one lacks, and can choose the wrong order."], "caution": "Some of these results are doubtful; see the notes after them.", "structure": {"cell": {"a": 7.176, "b": 12.435, "c": 7.311, "beta": 109.13}, "sites": [["Sr", "2a", 0, 0, 0], ["Sr", "4g", 0, 0.3355, 0], ["Pa", "4h", 0, 0.167, 0.5], ["Pu", "2d", 0, 0.5, 0.5], ["P", "4i", 0.2282, 0, 0.7169], ["P", "8j", 0.244, 0.3282, 0.717]], "relaxed_in": "r²SCAN+rVV10", "starting_structure": "a calculated one from the Alexandria database"}, "values": {"magnetic_order": "ferromagnetic", "kind_of_order_is_decided_in_this_method": true, "net_moment_μB_per_formula_unit": 5.59, "magnetisation_T": 0.21, "site_moments_μB": {"Pa": 0.18, "Pu": 4.75, "P2": -0.03}, "spin_polarisation_at_fermi_level_percent": 56, "with_spin_orbit": {"sizes_of_spin_moments_μB": {"Pa": 0.17, "Pu": 4.53}, "net_spin_moment_μB_per_formula_unit": 5.4}, "without_it_on_the_same_k_points": {"sizes_of_spin_moments_μB": {"Pa": 0.19, "Pu": 4.76}, "net_spin_moment_μB_per_formula_unit": 5.68}, "list_of_orders": [{"order": "parallel spins", "energy_meV_per_magnetic_atom": 0}, {"order": "spins opposed in none of the Pu–Pu pairs at 7.18 Å and all at 7.31 Å", "energy_meV_per_magnetic_atom": 5.7}, {"order": "spins opposed in 2/3 of the Pu–Pu pairs at 7.18 Å and half at 7.31 Å", "energy_meV_per_magnetic_atom": 6.2}, {"order": "spins opposed in 2/3 of the Pu–Pu pairs at 7.18 Å and all at 7.31 Å", "energy_meV_per_magnetic_atom": 8.5}]}, "ground_state": {"method": "r²SCAN+rVV10", "program": "dft", "energy_above_hull_meV_per_atom": 17}, "notes_on_the_results": {"notes": ["By their coarse meshes of k-points, the list's energies can be several meV off.", "This is the lowest state found from seven collinear starts. The list's distances and energies, per Pu, are from rougher runs with fewer k-points, on the structure relaxed from parallel spins. With the full k-points, and relaxed only where that promised a gain, the best other state lies 8.3 meV per Pu higher. The list leaves out further states, from +8.7 up.", "It isn't a half-metal: the minority spin has a gap of 1.08 eV, but the Fermi level lies 0.28 eV above it. DFT can miss strong correlation in the 5f bands of protactinium and plutonium, so the real states at the Fermi level may be quite different."]}}